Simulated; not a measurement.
{"molecule": "POF2", "what": "The cross section and rate for the ionisation of difluorooxophosphorus by electrons, with its polarisability, in the gas", "formula": "F2OP", "about": "Each species is calculated as one molecule in vacuum, in its lowest form found. Molecules are chosen to fill series, and some have never been made.", "series": ["The ions of MOF2, in the gas", "The ions of P(O)X2, in the gas", "The ions of POFₙ, in the gas"], "method": {"structure": "The lowest form found of the neutral, a doublet, from starts that the learned potential OrbMol-v2 proposed. It was relaxed in ωB97X-D3(BJ), in PySCF.", "cross_section": "The binary-encounter-Bethe (BEB) model of Kim and Rudd (Phys. Rev. A 50, 3954), a formula with no fitted constant, on the binding and kinetic energies of Hartree–Fock orbitals from PySCF 2.15.1. Those are in def2-TZVP. The level with the largest share (96%) of the orbital that ωB97X-D3(BJ)'s ion lacks is moved to ωB97M-V's vertical ionisation energy, as is any that lies above that, and the others keep Hartree–Fock's energies, which are often too deep. The rates depend strongly on those levels, so they're rougher than the peak. It's the total over all the ions that a collision gives, but leaves out excitation followed by autoionisation. Orbitals of like energies are listed together. Atoms beyond Ne have that basis uncontracted, and SBKJC core potentials, after Huo and Kim (Chem. Phys. Lett. 319, 576). Ionisation from those cores is left out.", "on_G₀W₀'s_levels": "The same sum, on ωB97X-D3(BJ)'s orbitals in that basis, with their binding energies from PySCF's G₀W₀ (density-fitted, by analytic continuation), and with no level moved. Each estimates a band of the photoelectron spectrum, without spin–orbit coupling, though beyond about 20 eV a real band often breaks up into satellites. Levels that DFT puts deeper than 40 eV only keep DFT's energies, and are marked so. A level's make-up is Löwdin's, in the free atoms' orbitals. Each spin has levels of its own, which only roughly stand for the ion's multiplets.", "dipole_and_polarisability": "ωB97M-V without its VV10 term, in PySCF, with all electrons in x2c-TZVPPall and diffuse functions. The polarisability is the electronic part alone, from the dipole in small static fields."}, "checks_against_measurements": ["On 13 measured peak cross sections of main-group molecules (etchants, CO2 and halides of Si, Ga, Ge and Sn), BEB on Hartree–Fock's levels is off by a mean of 1.54 Å² (20.6%), and it misses the limits that were set beforehand (20% in values, 50% in their differences, and 85% of those with the right sign). Its mean signed error is -9.8%, and its largest is 3.71 Å². Its differences between related molecules are 38% off, and 10 of the 11 that are clearly not zero have the right sign. On those 13, BEB on G₀W₀'s levels is off by 22.7%, and misses the limits too. On 7 more (alcohols, oxides of nitrogen and C2H2), which are too few to judge, the two are off by 12.5% and 20.6%, or 16.1% and 19.5% with a rough value for SiMe4.", "The rates, and the cross sections away from the peak, aren't checked.", "On 240 measured photoelectron bands up to 20 eV, of 50 small closed-shell molecules with no metal (matched in order), G₀W₀ is off by a mean of 0.24 eV (1.6%) and at most 1.0 eV, which passes the limit of 3% that was set beforehand. On 58 measured first bands of closed shells, many with heavy atoms, G₀W₀ is off by a mean of 0.15 eV (1.3%) and at most 0.5 eV, which passes the limit of 3% that was set beforehand. Radicals' aren't checked.", "On 16 measured polarisabilities (of hydrides, halides, three metallocenes and OsO4), ωB97M-V is off by a mean of 0.31 Å³ (3.6%), which passes the limit of 6% that was set beforehand, as do its trends. It had no case like this one, so this counts as unchecked."], "vertical_ionisation_energy_eV": {"ωB97M-V": 11.36, "PBE0-D3(BJ)": 11.54, "r²SCAN-D4": 11.43, "B2GP-PLYP-D3(BJ)": 11.4, "CCSD(T)": 11.28}, "Hartree–Fock_orbitals_[binding_eV,kinetic_eV,electrons]": [[13.0, 49.7, 1, "moved to the ionisation energy"], [14.0, 50.0, 1], [14.5, 59.7, 1], [14.8, 60.6, 1], [15.7, 58.0, 1], [17.0, 64.6, 1], [18.4, 64.5, 1], [19.2, 89.0, 2], [19.6, 84.1, 1], [20.0, 84.9, 1], [20.8, 76.6, 3], [21.5, 73.2, 2], [22.3, 78.0, 1], [24.2, 69.2, 1], [25.2, 65.0, 1], [36.6, 68.7, 1], [37.7, 71.3, 1], [45.3, 104.9, 2], [46.3, 96.1, 2], [560.0, 794.5, 2], [717.6, 1013.4, 4]], "BEB_cross_section_Å²": {"12 eV": 0.0234, "15 eV": 0.172, "20 eV": 0.762, "30 eV": 2.38, "50 eV": 4.26, "70 eV": 5.05, "100 eV": 5.39, "200 eV": 4.89, "500 eV": 3.19, "1000 eV": 2.02}, "its_peak": {"eV": 109, "Å²": 5.41}, "BEB_rate_coefficient_for_Maxwellian_electrons_m³_per_s": {"kT = 2 eV": {"value": 2.8e-17, "with_the_methods'_highest_and_lowest_ionisation_energies": [2.6e-17, 2.9e-17]}, "kT = 3 eV": {"value": 3.3e-16, "with_the_methods'_highest_and_lowest_ionisation_energies": [3.2e-16, 3.4e-16]}, "kT = 5 eV": {"value": 3.1e-15, "with_the_methods'_highest_and_lowest_ionisation_energies": [3.1e-15, 3.1e-15]}, "kT = 10 eV": {"value": 2.3e-14, "with_the_methods'_highest_and_lowest_ionisation_energies": [2.3e-14, 2.3e-14]}}, "on_G₀W₀'s_levels": {"G₀W₀_levels_[binding_eV,kinetic_eV,electrons,make-up]": [[11.6, 52.7, 1, "31% O 2p, 26% P 3s"], [13.4, 55.9, 1, "73% O 2p"], [13.4, 63.5, 2, "82% O 2p"], [14.2, 61.1, 1, "71% O 2p"], [15.6, 67.4, 1, "62% O 2p, 20% F 2p"], [16.4, 68.1, 1, "55% O 2p, 27% F 2p"], [17.0, 89.4, 2, "96% F 2p"], [17.5, 85.2, 2, "97% F 2p"], [18.5, 73.9, 3, "82% F 2p"], [19.0, 66.4, 1, "75% F 2p"], [19.9, 78.0, 2, "82% F 2p"], [22.0, 70.2, 1, "65% F 2p"], [22.5, 67.1, 1, "60% F 2p"], [31.8, 70.8, 2, "68% O 2s"], [39.1, 105.7, 2, "88% F 2s"], [40.1, 94.2, 2, "78% F 2s"], [523.6, 793.8, 2, "100% O 1s", "DFT's"], [675.7, 1012.8, 4, "100% F 1s", "DFT's"]], "BEB_cross_section_Å²": {"12 eV": 0.014, "15 eV": 0.239, "20 eV": 1.08, "30 eV": 3.02, "50 eV": 5.1, "70 eV": 5.93, "100 eV": 6.25, "200 eV": 5.58, "500 eV": 3.61, "1000 eV": 2.28}, "its_peak": {"eV": 104, "Å²": 6.26}, "BEB_rate_coefficient_for_Maxwellian_electrons_m³_per_s": {"kT = 2 eV": 3.5e-17, "kT = 3 eV": 4.4e-16, "kT = 5 eV": 4.1e-15, "kT = 10 eV": 2.9e-14}, "agreement": "Its first level, at 11.57 eV, is 2% above ωB97M-V's vertical ionisation energy. Its peak is 16% above that on Hartree–Fock's levels, and its rate at kT = 3 eV is 31% above theirs."}, "in_ωB97M-V": {"dipole_moment_D": 1.89, "mean_polarisability_Å³": 4.2}, "atoms_in_ωB97X-D3(BJ)_Å": "P 0.000 0.000 0.000; O -0.711 -1.267 -0.148; F -0.896 1.280 -0.032; F 0.698 0.221 1.381", "run_times": ["ωB97X-D3(BJ) relaxations of a neutral species, with its vibrations, and its single points in four functionals and with spin–orbit coupling, and its ions at that structure, its Hartree–Fock orbitals and its dipole in small fields, in PySCF (4 atoms): 194 s on 4 vCPUs (AMD EPYC).", "ωB97X-D3(BJ) single points of a neutral and its cation, with the neutral's Hartree–Fock orbitals and G0W0 levels, in PySCF (4 atoms): 45 s on 4 vCPUs (AMD EPYC)."]}